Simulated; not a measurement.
{"formula": "RbMnPuO6", "space_group": "P312", "property": "relaxed structure and formation energy", "method": {"name": "r²SCAN", "program": "dft", "known_error": "On compounds of Pa to Cm in our tests, with or without rVV10, it missed over 50 measured formation enthalpies by 0.07 to 0.08 eV per atom and 147 volumes by 2.2% on average."}, "notes": ["A learned potential took the relaxation's first steps, and DFT finished it. No distortion of lower symmetry was looked for, except any that an order of spins or orbitals brings, so the crystal may be unstable against one.", "The values with spin–orbit coupling rest on a further run, with no atom moved and the spins started along c. All the others leave it out. With Pa to Cm we haven't tested the coupling's effect on the formation energy against measurement, and it can differ much between functionals and between programs.", "The hull is built from a list of measured and predicted phases of these elements, in the same method. Most of those were relaxed by a learned potential and then loosely by DFT, which in a few left the potential's cell as it was.", "In our tests the cohesive energies of 22 transition metals missed by 0.4 eV per atom on average, and a compound carries its elements' errors in proportion.", "In our tests the cohesive energies of Th to Cm missed by up to 1 eV per atom.", "The density takes Pu's mass number as 244.", "Our list of phases has no other structure of this formula, so none was compared.", "A partly filled 5f shell has several states in r²SCAN, and a calculation can end in one that is up to 0.1 eV per atom above the lowest, with another gap and another ranking of the magnetic orders.", "The moments on plutonium are the spins alone, without the orbital moment, which opposes the spin and is usually as large or larger. The real moments on plutonium, and their order, may be quite different, or they may vanish.", "Plutonium has no stable isotope, so this crystal is radioactive.", "With spin–orbit coupling a gap in r²SCAN is usually too narrow, so it needn't be nearer the real one than the gap without.", "r²SCAN can choose the wrong magnetic order, or give one to a crystal that really has none."], "caution": "Some of these results are doubtful; see the notes after them.", "values": {"formation_energy_eV_per_atom": -2.175, "energy_above_hull_meV_per_atom": 102, "cohesive_energy_eV_per_atom": 4.87, "band_gap_eV": 1.28, "gap_is_direct": true, "least_direct_gap_eV": 1.28, "density_g_per_cm3": 5.39, "volume_Å3_per_atom": 16.44, "magnetic_order": "ferromagnetic", "kind_of_order_is_decided_in_this_method": false, "net_moment_μB_per_formula_unit": 4.0, "formation_energy_with_spin_orbit_eV_per_atom": -2.247, "band_gap_with_spin_orbit_eV": 0.96, "dimensions_of_bonding": 3, "is_polar": false, "nearest_neighbours_Å": {"Mn–O": 1.9, "Pu–O": 2.0, "Rb–O": 2.87}, "neighbours": {"Rb": "6 O at 2.87 Å", "Mn": "6 O at 1.90 Å [MnO₆ octahedron, angles 82 to 95°]", "Pu": "6 O at 2.00 Å [PuO₆ octahedron, angles 77 to 95°]", "O": "1 Mn at 1.90 Å, 1 Pu at 2.00 Å and 1 Rb at 2.87 Å"}, "shortest_distances_of_other_pairs_Å": {"Mn–Pu": 2.99}, "lowest_mixture_of_other_formulas": [{"formula": "RbPuO4", "space_group": "P2_1/c", "share_of_atoms": 0.667, "formation_energy_eV_per_atom": -2.411, "structure_is_by_analogy": true}, {"formula": "MnO2", "space_group": "P4_2/mnm", "share_of_atoms": 0.333, "formation_energy_eV_per_atom": -2.008, "structure_is_from": "the Materials Project"}], "energy_above_that_mixture_meV_per_atom": 102}, "structure": {"cell": {"a": 5.182, "c": 6.363}, "sites": [["Rb", "1a", 0, 0, 0], ["Mn", "1d", "1/3", "2/3", 0.5], ["Pu", "1f", "2/3", "1/3", 0.5], ["O", "6l", 0.0147, 0.3797, 0.6662]], "relaxed_in": "r²SCAN", "before_relaxation": {"source": "a calculated one from the Alexandria database", "space_group": "P312", "cell": {"a": 5.277, "c": 6.42}, "sites": [["Rb", "1a", 0, 0, 0], ["Mn", "1d", "1/3", "2/3", 0.5], ["Pu", "1f", "2/3", "1/3", 0.5], ["O", "6l", 0.0104, 0.3799, 0.668]]}}, "notes_on_the_results": {"notes": ["Through its 6 O, Mn shares edges with 3 Pu. Through its 6 O, Pu shares edges with 3 Mn. That count leaves out Rb.", "The formation energy is relative to bcc Rb, antiferromagnetic δ-Mn (lower in r²SCAN than its usual form), distorted δ-Pu (not its usual form, antiferromagnetic in r²SCAN, unlike the real metal) and O₂ molecules.", "The magnetic order is undecided, since the lowest states are too close to rank with confidence.", "The band gap is direct, at a point near k = (0, 0, 0.38). Both edges of the gap belong to the majority spin. The conduction bands are as low at Γ, to within 0.01 eV. r²SCAN puts the filled 5f levels of plutonium too high and the empty ones too low, so the real gap may be much wider than r²SCAN's, as it was by 1.5 to 2 eV in our tests of three dioxides. Here k is in the reciprocal axes of the conventional cell."]}, "run_times": {"relaxation_and_ground_state": ["The learned potential PET-OMat, first guess at the structure, which DFT may not use (9 atoms): 11 s on 4 vCPUs (AMD EPYC).", "r²SCAN single point, 13 runs: from 11 s (9 atoms, 81 k-points, light settings) to 57 s (9 atoms, 294 k-points, spin-polarised) on 4 vCPUs (Intel Xeon), summing to 7.3 min.", "r²SCAN single point, 11 runs (spin-polarised): from 9 s (9 atoms, 81 k-points, light settings) to 1.8 min (36 atoms, 24 k-points, light settings) on 16 vCPUs, summing to 6.1 min.", "r²SCAN relaxation (9 atoms, 81 k-points, spin-polarised, 5 steps): 83 s on 4 vCPUs (Intel Xeon).", "r²SCAN single point with band energies (9 atoms, 294 k-points, bands at 70 k-points, spin-polarised): 26 s on 16 vCPUs (Intel Xeon).", "r²SCAN single point with band energies, 2 runs (9 atoms, spin-polarised): 19 s (48 k-points, bands at 15 k-points) and 56 s (294 k-points, bands at 13 k-points) on 4 vCPUs (Intel Xeon).", "r²SCAN+SOC single point with band energies (9 atoms, 48 k-points, bands at 15 k-points): 72 s on 4 vCPUs (Intel Xeon).", "r²SCAN+SOC single point with band energies (9 atoms, 48 k-points, with a search for the band edges over many further k-points): 76 s on 16 vCPUs (Intel Xeon).", "Together these used 2.8 vCPU-hours."]}}